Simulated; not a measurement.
{"formula": "CaYCuTeSe2", "space_group": "Cmcm", "property": "point defect", "of": {"defect": "F on Te's site"}, "method": {"name": "HSE06 supercell at one k-point, with the atoms held where r²SCAN+rVV10 left them after a search in PBEsol, and corrected for its size", "program": "VASP 6.6.1, with our DFT code for the band gap and the permittivities, and pydefect 0.10.1 for the correction"}, "notes": ["Charges from +1 to −1 were calculated, in a supercell of 60 atoms whose images lie 11.1 Å apart. There, at one mean-value k-point, away from Γ, VASP relaxed eleven defect structures with PBEsol, and then, with r²SCAN+rVV10, the best at each charge that the defect held. A relaxation stops, often at its first step in the second functional, once it is predicted to gain under 4 meV more in the first or 8 meV in the second, and that gain is counted. One that runs out of steps may have up to 50 meV left. The size correction (after Kumagai and Oba) uses a static permittivity of 13.1 to 17.3 by axis.", "Only the nearest neighbours are listed, so longer bonds may be left out.", "The remaining notes are on the crystal's structure and ground state.", "r²SCAN+rVV10 puts Cu's and Ag's filled d levels too high, so such a compound's gap is typically 0.6 to 1.1 eV too narrow, and can close."], "caution": "Some of these results are doubtful; see the notes after them.", "structure": {"cell": {"a": 4.034, "b": 13.549, "c": 11.07}, "sites": [["Ca", "4c", 0, 0.2187, 0.25], ["Y", "4a", 0, 0, 0], ["Cu", "4c", 0, 0.5242, 0.25], ["Te", "4c", 0, 0.9013, 0.25], ["Se", "8f", 0, 0.3648, 0.5766]], "relaxed_in": "r²SCAN+rVV10", "starting_structure": "a calculated one from the Open Quantum Materials Database"}, "values": {"host_band_gap_eV": 1.47, "stable_charges": null, "transition_levels": [{"charges": "+1/-1", "above_valence_band_eV": null, "below_conduction_band_eV": null}]}, "ground_state": {"method": "r²SCAN+rVV10", "program": "our DFT code", "energy_above_hull_meV_per_atom": 41, "magnetic_order": "none"}, "notes_on_the_results": {"notes": ["VASP then ran HSE06 on two of the defect's structures and on the perfect cell, with the atoms held. Those are the states that were stable in r²SCAN or might become so, and the hybrid hasn't tested any other charge. The valence-band top is the perfect cell's highest level, moved by r²SCAN's step from its k-point to the true top, and the gap of 1.5 eV is HSE06's by our DFT code. These values leave out spin–orbit coupling, which narrows the ground state's gap by 0.07 eV.", "As the Fermi level rises through the gap, the defect's charge seems to go from +1 to −1. (+1/−1) isn't settled: at a charge of 0, the search for a trapped electron found only one that has at most a quarter of its orbital on any one atom, and whose depth this method can't give. Such a carrier can still be a small polaron that one atom shares with its neighbours. By r²SCAN or r²SCAN+rVV10, with the self-interaction taken out, most that we examined had over two thirds of their orbital on seven atoms. Whatever that state's energy, the charges +1 and −1 cross 1.06 eV above the valence-band top and 0.41 eV below the conduction-band bottom, so the donor level is at least that deep. The charge of −1 may not be stable at all, since the state at a charge of 0 may lie lower.", "Counting from the valence-band top, the study from r²SCAN+rVV10's energies, in the same gap, has (+1/−1) unsettled at 0.91 eV.", "At a charge of +1, it has 1 Y at 2.23 Å and 2 Ca at 2.54 Å, where Te had 2 Cu at 2.62 Å, 2 Y at 3.07 Å and 2 Ca at 3.19 Å (of which 1 Y is now 4.42 Å away and 2 Cu are now 3.51 Å away), and lies 1.0 Å off the site. At a charge of −1, it has 1 Y at 2.31 Å and 2 Ca at 2.32 Å, where Te had 2 Cu at 2.62 Å, 2 Y at 3.07 Å and 2 Ca at 3.19 Å (of which 1 Y is now 4.63 Å away and 2 Cu are now 3.26 Å away), and lies 1.3 Å off the site, and 2 Cu atoms have moved 0.8 to 0.9 Å off their sites."], "on_the_method": {"known_error": "Twenty donors' levels were 0.13 eV from measured ones on average, but the eight deeper than 0.1 eV were 0.3 off and the worst 1.2."}}, "run_times": {"this_property": ["Our DFT code, r²SCAN single point, 2 runs (12 atoms): 12 s (40 k-points) and 36 s (144 k-points) on 4 vCPUs (AMD EPYC).", "Our DFT code, r²SCAN single point with band energies, 2 runs (12 atoms, 40 k-points): 16 s (bands at 4 k-points) and 27 s (bands at 52 k-points) on 4 vCPUs (AMD EPYC).", "Our DFT code, HSE06 single point with band energies (12 atoms, 81 k-points, bands at 1 k-point): 2.6 min on 16 vCPUs (AMD EPYC).", "Our DFT code, r²SCAN single point with band energies (12 atoms, 96 k-points, bands at 4 k-points): 21 s on 4 vCPUs (Intel Xeon).", "Our DFT code, r²SCAN DFPT Γ-point phonons, permittivity and Born charges with their ground state (12 atoms, 96 k-points, further k-points of its own for the field's response): 2.7 min on 16 vCPUs (Intel Xeon).", "pydefect, finite-size charge corrections, 15 runs: 2 to 4 s each on 4 vCPUs, summing to 32 s.", "Its runs, timed or not, include those on the perfect crystal, and the semilocal search for the defect's structures."]}}